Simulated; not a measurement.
{"formula": "BaCu(CO3)F2", "space_group": "Pbcm", "property": "electric field gradients and quadrupole couplings", "method": {"name": "r²SCAN", "program": "dft", "known_error": "In our tests on 74 crystals, none a known magnet or with a U, 83 quadrupole couplings lay typically 10% from the measured ones, but small ones can be far off, and in four salts with nearly degenerate d orbitals Fe's Mössbauer splittings were mostly 1.6 to 3 times too large."}, "notes": ["The gradients are for atoms at rest. Vzz is the tensor's principal value of largest size. A coupling is the size of eQVzz/h, for the isotope's tabulated quadrupole moment Q (Stone, IAEA, INDC(NDS)-0833, 2021). A site's number counts its element's sites in the structure's order.", "The gradients are those of the magnetic state, whose order, uneven filling of the orbitals or slight distortion can give a site a gradient or an asymmetry that the structure's symmetry forbids. Where it makes a site's atoms differ, the largest is given. An NQR line leaves out the hyperfine field of that order, which would split it.", "The remaining notes are on the crystal's structure and ground state.", "r²SCAN can choose the wrong magnetic order, or give one to a crystal that really has none."], "caution": "Some of these results are doubtful; see the notes after them.", "values": {"sites": {"Ba": {"Vzz_1e21_V_per_m2": -1.05, "asymmetry": 0.33, "isotope": "137Ba", "quadrupole_coupling_size_MHz": 5.98, "highest_NQR_line_MHz": 3.04}, "Cu": {"Vzz_1e21_V_per_m2": -15.3, "asymmetry": 0.11, "Vzz_axis": "at 90° to its shortest bond (to F)", "isotope": "63Cu", "quadrupole_coupling_size_MHz": 81.6, "highest_NQR_line_MHz": 40.9}, "C": {"Vzz_1e21_V_per_m2": 3.01, "asymmetry": 0.23}, "O1": {"Vzz_1e21_V_per_m2": 11.5, "asymmetry": 0.37, "isotope": "17O", "quadrupole_coupling_size_MHz": 7.14, "highest_NQR_line_MHz": 2.09}, "O2": {"Vzz_1e21_V_per_m2": 11.1, "asymmetry": 0.91, "isotope": "17O", "quadrupole_coupling_size_MHz": 6.85, "highest_NQR_line_MHz": 1.84}, "O3": {"Vzz_1e21_V_per_m2": 11.3, "asymmetry": 0.28, "isotope": "17O", "quadrupole_coupling_size_MHz": 7.0, "highest_NQR_line_MHz": 2.07}, "F": {"Vzz_1e21_V_per_m2": 7.86, "asymmetry": 0.24}}}, "structure": {"cell": {"a": 4.91, "b": 8.521, "c": 9.537}, "sites": [["Ba", "4c", 0.2262, 0.25, 0], ["Cu", "4d", 0.256, 0.5868, 0.25], ["C", "4d", 0.2908, 0.9165, 0.25], ["O", "4d", 0.1185, 0.803, 0.25], ["O", "4d", 0.2105, 0.0577, 0.25], ["O", "4d", 0.4509, 0.3847, 0.25], ["F", "8e", 0.2605, 0.5854, 0.0495]], "relaxed_in": "r²SCAN", "starting_structure": "a measured one from the Crystallography Open Database"}, "ground_state": {"method": "r²SCAN", "program": "dft", "energy_above_hull_meV_per_atom": 0, "magnetic_order": "ferromagnetic", "kind_of_order_is_decided_in_this_method": false}, "notes_on_the_results": {"notes": ["Among the atoms of Cu, Vzz lies along 2 different directions.", "By Löwdin's projections, Cu's d orbitals hold 9.26 electrons, and dxy + dx²−y² − (dxz + dyz)/2 − dz² is −0.65, with z along the axis of Vzz. These counts move charge from anions to cations, so they compare only between sites with like neighbours, and to about 0.03 electron. A positive imbalance makes Vzz more positive, but uneven p orbitals, which aren't counted, often outweigh it.", "Where the asymmetry is near 1, Vzz's sign and axis say little.", "The remaining notes are on the crystal's structure and ground state.", "The magnetic order is undecided, since the lowest states are too close to rank with confidence.", "Without a U, the gap in r²SCAN of a compound with moments on an open d shell can be several times too narrow."]}, "run_times": {"this_property": ["r²SCAN single point with electric field gradients (32 atoms, 108 k-points, spin-polarised): 37 s on 16 vCPUs (AMD EPYC).", "r²SCAN single point (32 atoms, 108 k-points, spin-polarised): 49 s on 16 vCPUs (AMD EPYC).", "Together these used 23 vCPU-minutes."]}}